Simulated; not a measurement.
{"formula": "Sr3VSi2O8", "space_group": "P-3m1", "property": "magnetocrystalline anisotropy and orbital moments", "method": {"name": "r²SCAN with spin–orbit coupling, in the projected form, by second variation", "program": "dft", "known_error": "On insulators with first-row d³ or high-spin d⁵ ions in our tests, it missed the measured anisotropy by up to 0.35 meV per magnetic atom. On eight of those in the DFT code, second variation missed by up to 0.13 meV, which was half of that crystal's measured value, and gave the wrong sign for one with a tiny anisotropy. r²SCAN has no unique form for spins that can tilt. On 60 random magnets with small cells, in the DFT code but with older PAW data and coarser k-meshes, the spin–orbit part in its multicollinear form, which we trust less, differed from the projected form's by a median of 21%, and had the other sign for 6. In the projected form, second variation came within 10% of self-consistent runs for 56 of the 58 of those that had both."}, "notes": ["These values belong to the calculated collinear order, which may well not be the real one, and another order would have others.", "Spin–orbit coupling is added to the collinear state by second variation. In r²SCAN the spin moments within atomic spheres are V ±2.20 μB. This calculation leaves out the U, so its moments and gap differ from the ground state's. Without spin–orbit coupling, and on a rough k-mesh, the gap is about 2.3 eV.", "The anisotropy is for 0 K, and includes the dipolar energy. We haven't tested the orbital moments against measurements.", "The remaining notes are on the crystal's structure and ground state.", "In our tests on oxides, the gap in r²SCAN with a U missed measured ones by 0.5 eV on average, and was about as often too wide as too narrow.", "r²SCAN+U can choose the wrong magnetic order, or give one to a crystal that really has none."], "caution": "Some of these results are doubtful; see the notes after them.", "structure": {"cell": {"a": 5.474, "c": 6.98}, "sites": [["Sr", "1a", 0, 0, 0], ["Sr", "2d", "1/3", "2/3", 0.3424], ["V", "1b", 0, 0, 0.5], ["Si", "2d", "1/3", "2/3", 0.7832], ["O", "2d", "1/3", "2/3", 0.0112], ["O", "6i", 0.1741, 0.8259, 0.6914]], "relaxed_in": "r²SCAN+U (U = 1 eV on V)", "starting_structure": "a calculated one from the Alexandria database"}, "values": {"anisotropy_constant_MJ_per_m3": 0.014, "anisotropy_energy_meV_per_magnetic_atom": 0.016, "easy_axis": "a", "hard_axis": "[−0.01 −0.03 1]", "direction_is_clear_of_the_known_error": false, "orbital_moments_μB": {"spins along a": {"V": -0.025}, "spins along [0.50 1 0.01]": {"V": -0.025}}}, "ground_state": {"method": "r²SCAN+U", "program": "dft", "energy_above_hull_meV_per_atom": 4, "magnetic_order": "antiferromagnetic"}, "notes_on_the_results": {"notes": ["In the calculated order, spins are opposed in 2/3 of the V–V pairs at 5.47 Å and in none at 6.98 Å. The real crystal's pattern can be another.", "The easiest direction comes out as a. Spins along [0.50 1 0.01] cost 0.0156 meV per magnetic atom more, and along [−0.01 −0.03 1], the hardest, 0.0228. The barrier between the first two is K = 0.0138 MJ/m³. K is less than semilocal functionals usually miss by in an insulator, so which direction is easier isn't settled. The order has less symmetry than the crystal, and this is for the domain whose spins are reversed by the shortest step along [110] and kept by that along a.", "In meV per magnetic atom, the energy along [0.50 1 0.01] less that along a is made of −0.0001 from spin–orbit coupling in second variation and +0.0158 from the dipolar fields between the atoms (without a sample's shape). Half the change in each element's spin–orbit energy is Sr +0.0000, V −0.0002, Si +0.0000, O +0.0000. That splits what two elements cause together equally between them, and would add up to the first part if second order were exact.", "Orbital moments are means over a site's atoms, projected on orthogonalised (Löwdin) atomic orbitals, in second variation, and positive where parallel to the atom's spin.", "The dipolar part is summed over the spin density of the run without spin–orbit coupling. It leaves out each atom's field on itself, taking an atom to be all the points that lie nearest to it.", "In its projected form, r²SCAN sees the spin density only along the direction that is being tested, so a tilt of the spins away from that direction has no exchange field.", "The finest k-mesh has 256 points, with a smearing of 0.05 eV. The directions are compared by their free energies at that smearing. The PAW data and the cutoff, of 594 eV, are the defaults of the DFT code."]}, "run_times": {"this_property": ["r²SCAN single point (28 atoms, 32 k-points, spin-polarised): 42 s on 4 vCPUs (Intel Xeon).", "NumPy and SciPy, dipolar sum over the spin density: 28 s on 4 vCPUs (Intel Xeon).", "r²SCAN single point with force-theorem magnetic anisotropy, continued from the converged state, 2 runs (28 atoms, 32 k-points, spin-polarised): 2.5 min and 7.9 min (256-point k-mesh for the non-self-consistent bands) on 4 vCPUs (Intel Xeon).", "Together these used 46 vCPU-minutes."]}}